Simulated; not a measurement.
{"formula": "Li3BiO4", "space_group": "P4_2/mnm", "property": "quasiparticle band gap", "method": {"name": "G₀W₀ from r²SCAN, without phonons or spin–orbit coupling, but for the values that name the coupling", "program": "dft", "known_error": "In our tests on nine simple compounds of Tl, Pb or Bi, G₀W₀ from r²SCAN was 0.3 eV too wide on average with spin–orbit coupling."}, "notes": ["For the gap with spin–orbit coupling, each band edge is moved as the coupling moves it in r²SCAN.", "Excitons absorb light below this gap: by some tens of meV in a covalent semiconductor, by up to several tenths of an eV in an oxide, and by 1 to 4 eV where molecular ions or separate groups, such as NO₂⁻ or VO₄³⁻, hold them.", "The DFT code gives the quasiparticle levels, and our own scripts extrapolate them in plane waves and k-points and interpolate them onto a denser mesh of k-points.", "Coordinates of k are in the reciprocal axes of the conventional cell."], "caution": "Some of these results are doubtful; see the notes after them.", "structure": {"cell": {"a": 8.711, "c": 4.233}, "sites": [["Li", "4f", 0.131, 0.131, 0], ["Li", "8i", 0.1028, 0.6121, 0], ["Bi", "4f", 0.3661, 0.3661, 0], ["O", "4g", 0.1242, 0.8758, 0], ["O", "4g", 0.3878, 0.6122, 0], ["O", "8i", 0.1329, 0.379, 0]], "relaxed_in": "r²SCAN", "starting_structure": "a calculated one from the Materials Project"}, "values": {"band_gap_eV": 3.17, "gap_type": "indirect", "valence_top_at": "M", "conduction_bottom_at": "Γ", "least_direct_gap_eV": 3.44, "least_direct_gap_at": "Γ", "numerical_error_eV": 0.06, "quasiparticle_weight_at_valence_top": 0.73, "quasiparticle_weight_at_conduction_bottom": 0.78, "gap_between_the_same_states_in_r²SCAN_eV": 1.84, "gap_between_the_same_states_with_bare_exchange_eV": 9.3, "band_gap_with_spin_orbit_eV": 3.2, "least_direct_gap_with_spin_orbit_eV": 3.47}, "ground_state": {"method": "r²SCAN", "program": "dft", "energy_above_hull_meV_per_atom": 0, "band_gap_eV": 1.8, "band_gap_with_spin_orbit_eV": 1.83, "magnetic_order": "none"}, "notes_on_the_results": {"notes": ["In r²SCAN the valence-band top is at a point near k = (0.28, 0.28, 0.35), where G₀W₀'s band is too near its own top to tell which is higher.", "On 32 k-points, with the screening and the empty bands cut off at 100 eV, G₀W₀'s gap is an unconverged 3.08 eV. Extrapolating the mesh, from 12 and 32 points, changes that by 0.00 eV. Extrapolating the basis, by runs with harder PAW files and cutoffs of up to 260 eV on a coarser mesh, and by a remainder that is fitted to higher cutoffs in small cells, changes it by +0.10 eV. The numerical error is about ±0.06 eV, mostly from the basis."]}, "run_times": {"this_property": ["G₀W₀@r²SCAN quasiparticle energies with their ground state, 4 runs (32 atoms): from 33 s (2 k-points, 825 bands, 100 eV screening cutoff) to 2.0 min (2 k-points, 1,658 bands, 165 eV screening cutoff) on 4 vCPUs (Intel Xeon), summing to 5.2 min.", "G₀W₀@r²SCAN quasiparticle energies with their ground state, 2 runs (32 atoms): 44 s (32 k-points, 825 bands, 100 eV screening cutoff) and 2.0 min (2 k-points, 3,169 bands, 260 eV screening cutoff) on 16 vCPUs.", "r²SCAN single point with band energies, 2 runs (32 atoms, 32 k-points): 17 s (bands at 1 k-point) and 21 s (bands at 8 k-points) on 4 vCPUs (Intel Xeon).", "r²SCAN+SOC single point with band energies (32 atoms, 32 k-points, with a search for the band edges over many further k-points): 13 s on 16 vCPUs (AMD EPYC).", "Together these used 70 vCPU-minutes."]}}